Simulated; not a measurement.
{"material": "amorphous Si₉₀N₁₀ at 2.263 g/cm³", "family": "covalent amorphous films", "design": {"base": "Si", "second": "N", "second_percent": 10, "third": null, "third_percent": 0, "fourth": null, "fourth_percent": 0, "packing": 94}, "nominal_atomic_percent": {"N": 10.0, "Si": 90.0}, "method": "One cell of this glass, which learned potentials quenched from the melt and DFT then relaxed. One cell's values scatter about the glass's. Springs hindered gas molecules from forming while it was hot, and where there is Si they also hinder any O from bonding to C or H. The density is an input. So fast a quench leaves far more dangling bonds than a real film has, and the composition may really crystallise or unmix. VASP then calculated the cells in r²SCAN+rVV10 at one k-point, without spin. A cell counts as relaxed if no force is over 0.15 eV/Å. A learned potential proposes how the ions follow a strain or a field, and directions in which it slides are pinned. That can leave one cell's modulus a fifth too high. The moduli are Voigt's averages, an upper bound. Neighbours are counted within 0.4 Å of the sum of their covalent radii but not across four-membered rings, and their means are over the atoms other than hydrogen. The mean bond length averages each kind of bond's median, and leaves out bonds to hydrogen. The formation energy is from the elements' crystals and molecules, whose runs had their own cutoff and k-meshes, with no correction. The electrons' responses are plain r²SCAN's. The spectrum is of independent electrons on a finer mesh, with the empty bands raised by HSE06's shift. The index is at 633 nm, from ε∞ in a finite field, with that spectrum's dispersion. A defect's absorption can pull a cell's index below √ε∞.", "check_against_measurements": {"summary": "Against measurements on deposited films, at their measured densities, this method's mean error, and its root-mean-square error in a change, were: Young's modulus 15% high and 31% (9 cases, and 4 with no value); index 31% high and 76% (10 cases, and 7 with no value); dielectric constant κ 4% low and 23% (13 cases, and 1 with no value). Over amorphous materials of all sorts, they were 1% high and 2% for 50 bond lengths, and 1% high and 13% for 53 coordination numbers. The index did no better than predicting no change. No formation energy or thermal conductivity was compared.", "properties": {"Young's modulus": {"bar": "missed, with an error in a change of 31%, against a bar of 22% and 143% for predicting no change", "least_change_taken_as_resolved": "37%"}, "dielectric constant κ": {"bar": "missed, with an error in a change of 23%, against a bar of 15% and 40% for predicting no change", "least_change_taken_as_resolved": "27%"}, "mean bond length": {"bar": "missed, with an error in a change of 2.7% among films, against a bar of 2% and 22% for predicting no change", "least_change_taken_as_resolved": "4%"}, "mean coordination number": {"bar": "missed, with an error in a change of 13% (15% among films), against a bar of 10% and 69% for predicting no change", "least_change_taken_as_resolved": "17%"}}, "failed": {"refractive index": "an error in a change of 76%, against a bar of 3.5% and 18% for predicting no change"}}, "atoms_in_the_cell": {"N": 10, "Si": 90}, "density_g_per_cm3": 2.263, "youngs_modulus_gpa": 119.223, "mean_coordination": 3.86, "mean_bond_length_angstrom": 2.275, "formation_energy_ev_per_atom": 0.062, "pressure_gpa": -1.61, "bulk_modulus_gpa": 72.178, "shear_modulus_gpa": 48.674, "failures": [], "structure_from_the_learned_potential": {"cubic_cell_side_angstrom": 12.509, "positions_angstrom": {"N": [[7.295, 4.122, 6.721], [3.061, 12.463, 7.101], [0.383, 0.165, 11.264], [2.436, 1.172, 9.643], [4.028, 11.318, 9.411], [11.499, 0.657, 8.988], [1.228, 11.327, 8.973], [2.055, 2.188, 12.214], [3.051, 12.048, 11.977], [11.257, 10.558, 10.103]], "Si": [[4.396, 6.213, 3.77], [6.43, 5.436, 2.931], [2.491, 6.238, 8.222], [8.474, 10.301, 6.831], [1.012, 1.701, 4.996], [12.045, 12.489, 5.533], [0.603, 6.203, 9.653], [10.427, 9.495, 5.621], [5.799, 12.416, 5.117], [8.351, 7.476, 0.018], [7.49, 3.985, 12.424], [8.549, 2.717, 1.73], [5.78, 2.514, 11.57], [12.35, 11.913, 9.811], [6.066, 3.105, 7.42], [6.952, 0.426, 11.72], [7.975, 5.65, 7.158], [2.873, 4.999, 11.975], [3.303, 4.487, 9.638], [12.151, 6.47, 2.473], [8.2, 5.733, 10.983], [2.691, 12.225, 8.761], [3.196, 8.564, 10.969], [8.567, 0.186, 10.031], [11.67, 1.203, 12.017], [1.672, 5.397, 6.136], [0.388, 6.967, 4.768], [1.21, 7.891, 1.264], [4.442, 2.918, 5.699], [10.638, 2.749, 2.946], [4.187, 11.309, 6.333], [8.678, 12.453, 7.702], [10.781, 0.329, 3.577], [3.643, 9.441, 4.958], [1.846, 2.748, 9.071], [0.929, 3.234, 6.884], [1.394, 9.17, 4.386], [3.358, 1.602, 2.178], [11.169, 7.154, 8.619], [3.561, 7.429, 1.833], [6.672, 8.565, 4.145], [12.479, 4.03, 2.034], [0.126, 10.277, 6.012], [11.142, 3.041, 7.002], [10.379, 12.017, 0.444], [7.867, 9.378, 11.047], [1.325, 10.18, 2.136], [0.554, 3.126, 12.4], [7.074, 9.237, 8.571], [6.007, 6.076, 10.004], [1.784, 3.047, 3.249], [8.348, 0.425, 1.185], [1.064, 9.737, 8.227], [8.733, 11.586, 3.153], [9.415, 5.654, 9.034], [9.851, 7.529, 2.03], [9.426, 5.989, 5.377], [3.128, 8.486, 8.594], [5.502, 3.798, 9.585], [3.137, 11.822, 1.242], [4.446, 6.751, 12.109], [4.787, 9.197, 2.862], [0.974, 7.866, 11.362], [9.757, 10.89, 10.966], [7.082, 1.168, 6.588], [11.075, 7.363, 6.215], [10.105, 3.757, 5.041], [10.156, 9.66, 3.146], [3.124, 4.475, 4.602], [6.513, 6.052, 0.679], [10.408, 1.581, 10.077], [5.08, 7.662, 5.634], [8.206, 6.848, 3.583], [2.807, 1.444, 6.285], [3.975, 10.838, 11.09], [7.322, 10.722, 4.805], [6.897, 3.169, 3.34], [5.125, 1.675, 3.748], [0.137, 3.991, 10.236], [1.995, 0.745, 11.299], [11.682, 11.134, 2.176], [7.935, 3.057, 5.46], [11.992, 8.999, 9.811], [4.814, 10.168, 8.304], [10.599, 3.699, 9.162], [6.266, 7.133, 7.795], [10.855, 0.774, 7.371], [5.32, 11.109, 1.706], [6.11, 10.769, 12.018], [3.638, 2.883, 0.209]]}}, "structure_relaxed_by_dft": {"cubic_cell_side_angstrom": 12.509, "positions_angstrom": {"N": [[7.273, 4.126, 6.689], [3.048, 12.465, 7.092], [0.399, 0.164, 11.257], [2.437, 1.179, 9.642], [4.021, 11.317, 9.409], [11.497, 0.68, 8.996], [1.226, 11.329, 8.956], [2.067, 2.177, 12.212], [3.06, 12.018, 11.979], [11.264, 10.571, 10.073]], "Si": [[4.362, 6.189, 3.782], [6.394, 5.429, 2.922], [2.512, 6.234, 8.24], [8.47, 10.315, 6.829], [0.965, 1.718, 5.001], [12.015, 12.485, 5.556], [0.616, 6.215, 9.672], [10.406, 9.511, 5.62], [5.798, 12.415, 5.132], [8.326, 7.522, 0.044], [7.47, 3.983, 12.457], [8.55, 2.7, 1.717], [5.78, 2.474, 11.588], [12.357, 11.93, 9.801], [6.046, 3.076, 7.358], [6.96, 0.399, 11.697], [7.969, 5.635, 7.144], [2.883, 5.0, 11.995], [3.353, 4.521, 9.673], [12.111, 6.466, 2.486], [8.334, 5.701, 11.084], [2.69, 12.232, 8.756], [3.222, 8.543, 10.988], [8.574, 0.193, 10.03], [11.693, 1.189, 12.038], [1.672, 5.393, 6.156], [0.372, 6.967, 4.781], [1.156, 7.909, 1.289], [4.423, 2.902, 5.678], [10.64, 2.747, 2.934], [4.182, 11.313, 6.33], [8.678, 12.459, 7.705], [10.758, 0.335, 3.597], [3.623, 9.473, 4.943], [1.874, 2.776, 9.106], [0.935, 3.229, 6.906], [1.374, 9.183, 4.383], [3.348, 1.59, 2.184], [11.182, 7.161, 8.622], [3.487, 7.499, 1.953], [6.62, 8.554, 4.144], [12.47, 4.034, 2.017], [0.118, 10.277, 6.014], [11.132, 3.035, 6.974], [10.382, 12.012, 0.447], [7.876, 9.403, 11.048], [1.305, 10.194, 2.128], [0.574, 3.15, 12.389], [7.081, 9.268, 8.562], [6.444, 5.806, 9.641], [1.761, 3.048, 3.242], [8.342, 0.398, 1.178], [1.077, 9.731, 8.223], [8.702, 11.599, 3.164], [9.423, 5.638, 9.043], [9.826, 7.544, 2.059], [9.438, 5.999, 5.362], [3.144, 8.48, 8.598], [5.528, 3.672, 9.548], [3.167, 11.801, 1.247], [4.314, 6.802, 12.362], [4.77, 9.284, 2.837], [0.979, 7.87, 11.381], [9.765, 10.906, 10.96], [7.096, 1.159, 6.577], [11.068, 7.381, 6.224], [10.094, 3.76, 5.017], [10.142, 9.686, 3.154], [3.099, 4.459, 4.61], [6.476, 6.087, 0.662], [10.406, 1.584, 10.11], [5.023, 7.651, 5.607], [8.167, 6.848, 3.592], [2.804, 1.406, 6.209], [3.99, 10.813, 11.09], [7.29, 10.702, 4.809], [6.888, 3.151, 3.32], [5.126, 1.642, 3.736], [0.132, 4.0, 10.233], [2.012, 0.729, 11.307], [11.678, 11.154, 2.201], [7.933, 3.051, 5.433], [11.994, 9.005, 9.829], [4.818, 10.186, 8.297], [10.601, 3.682, 9.15], [6.3, 7.194, 7.682], [10.841, 0.777, 7.378], [5.412, 11.231, 1.758], [6.107, 10.761, 12.036], [3.644, 2.879, 0.214]]}}, "run_times": ["melt and quenches on learned NEPs in LAMMPS, and an anneal on PET-MAD-S 1.6, 6 runs (100 atoms): 2,478 to 3,132 s each on 4 vCPUs (AMD EPYC, Intel Xeon).", "r²SCAN+rVV10 relaxation in VASP, 6 runs (100 atoms): 254 to 1,495 s each on 16 vCPUs (AMD EPYC, Intel Xeon).", "a step, with no result, 4 runs: 72 to 100 s each on 16 vCPUs (AMD EPYC, Intel Xeon).", "r²SCAN+rVV10 elastic constants in VASP, 6 runs (100 atoms): 699 to 1,389 s each on 16 vCPUs (AMD EPYC, Intel Xeon).", "HSE06 levels in VASP, 4 runs (100 atoms): 93 to 334 s each on 16 vCPUs (AMD EPYC, Intel Xeon).", "r²SCAN optical spectrum in VASP, 4 runs (100 atoms): 391 to 582 s each on 16 vCPUs (AMD EPYC, Intel Xeon)."]}